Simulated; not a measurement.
{"material": "amorphous InGaZnO₄", "defect": "Nb in place of Ga", "method": "These results are calculated by density functional theory, in the hybrid HSE06 unless a key names another functional. The film is modelled by 6 periodic cells, with no surface, which were chosen from 8 for a low energy and a wide gap. First the learned potential PET-MAD-S 1.6 quenched them from the melt at about 60 K/ps, with springs to keep hot anions from pairing. r²SCAN then aged each by keeping whichever of over 100 local disturbances lowered it, and r²SCAN+rVV10 relaxed it to zero stress. Plain r²SCAN then relaxed its atoms once more. Each site is a random Ga atom of a cell. The film only relaxes about the defect, and isn't melted or annealed with it, so an impurity that was there during growth may be bonded otherwise. Our plane-wave PAW DFT code relaxed each charge at fixed volume and spin, first in r²SCAN (500 eV) from distorted starts and from the neighbouring charges' structures, and then in HSE06 (450 eV) from the best of those, at the k-point (¼, ¼, ¼), with Γ too for the band edges. Spin–orbit coupling and zero-point motion are left out. Charged cells have Kumagai and Oba's correction, and vertical levels that of Gake et al., both in our own code, with the film's dielectric constants from perturbation theory in r²SCAN, at Γ in one to three of its cells.", "known_error": "In our tests, mostly on vacancies, H and main-group guests in oxides and nitrides, a site's thermodynamic level in HSE06 moved by 0.05 eV in VASP at the same structures (root mean square), by 0.2 in a cell four times as large, and by 0.2 with 60% more starts, which moved a mean of six sites by 0.1. Most hardly moved, and a few by 1 eV or more. Those starts moved HSE06's vertical levels by 0.4 eV, and formation energies in both HSE06 and r²SCAN by 0.2, apart from two sites in Si₃N₄. Where we compared them, HSE06's gaps of such cells lay from about 1.5 eV under measured ones (SiO₂ and AlN) to about 1 over (Nb₂O₅), so whether a level near an edge is in a real film's gap isn't settled.", "check_against_measurements": "In HSE06, eleven vertical levels in amorphous oxides were 0.9 eV from measured absorption, photoemission and detrapping energies (root mean square), which misses our bar of 0.6, though an absorption also has the attraction that these leave out. The error in a change was 1.2 eV, against 2.1 for predicting none. HSE06's thermodynamic levels in two silicate glasses failed against redox potentials in melts: under 80% of pairs were in order, and changes were worse than predicting none. A melt compensates each charge and these cells don't, and the errors follow the defect's charge, by about 1 eV for each unit.", "definitions": "A level is the Fermi level at which two relaxed charges are equal in energy, whatever barrier lies between them. A vertical level keeps the atoms of its first charge, and has no attraction between electron and hole. Each method's edges are its own highest filled and lowest empty levels of the same cell with nothing added. They can be tail states, and they and the film's own traps can lie on the miscoordinated atoms that a fast quench leaves. U is the level at which a charge gains an electron less that at which it loses one. It is given only at sites where every carrier is on or beside the defect, and the spin on the Nb changes in both steps with no bond between anions made or broken, so its mean needn't be the difference of the mean levels. A carrier counts as spread if under about half of it lies in a sphere of 15 atoms' volume. So small a cell can't hold a shallow, hydrogen-like state. A state with no unpaired electron is spin-restricted. Each method has its own state of each charge, which is the lowest that it found, except that one with a spread carrier has to be 0.7 eV lower to count, and one with a carrier trapped elsewhere 0.5 eV. Charges that weren't tried can be lower, as the film itself can trap further carriers. A bond is any contact within 0.45 Å of the covalent radii's sum that no third atom bridges at over 80°. Formation energies have the Fermi level at the method's own valence edge, and exchange atoms with bcc Nb and α-Ga. They leave out what the glass itself gained, where undoing the defect shows a gain. If the Nb held all the change, its formal valence would be the charge plus 3. An atom's spin or share is that in its Voronoi cell.", "charges_tried": ["+2", "+1", "0", "−1"], "site": "2 of 6", "place_angstrom": [4.01, 0.73, 1.12], "bonds_of_the_Ga_that_was_there_in_r2scan": "O at 1.81, O at 1.84, O at 1.84, O at 1.85 Å", "the_host_cells_atoms_by_number_of_bonds_in_r2scan": {"Ga": {"4": 6, "5": 8, "6": 1}, "In": {"5": 10, "6": 5}, "O": {"3": 24, "4": 36}, "Zn": {"4": 9, "5": 6}}, "structure_before_relaxing_made_from_the_r2scan_host": {"lattice_angstrom": [[10.762, 0.066, 0.097], [0.063, 10.805, 0.177], [0.095, 0.18, 10.939]], "positions_angstrom": {"Ga1": [2.59, 1.94, 9.95], "Ga2": [9.46, 5.18, 1.3], "Ga3": [8.39, 5.13, 3.94], "Ga4": [1.26, 4.55, 8.1], "Ga5": [6.29, 9.72, 11.12], "Ga6": [6.74, 2.55, 2.58], "Ga7": [10.68, 6.8, 5.81], "Ga8": [8.2, 8.57, 4.91], "Ga9": [0.87, 7.82, 10.65], "Ga10": [3.27, 10.95, 4.59], "Ga11": [10.82, 9.31, 8.26], "Ga12": [5.03, 8.96, 6.16], "Ga13": [10.84, 10.17, 5.41], "Ga14": [7.65, 3.0, 7.92], "In15": [9.28, 6.02, 9.02], "In16": [0.11, 2.49, 3.29], "In17": [4.53, 4.32, 8.61], "In18": [1.58, 4.73, 0.12], "In19": [3.79, 6.86, 1.08], "In20": [5.02, 1.25, 7.4], "In21": [2.47, 7.81, 7.76], "In22": [6.45, 4.66, 0.59], "In23": [7.12, 6.26, 6.6], "In24": [5.58, 7.35, 9.18], "In25": [9.94, 1.98, 0.24], "In26": [10.5, 1.49, 8.12], "In27": [7.66, 9.73, 8.04], "In28": [9.11, 10.71, 2.88], "In29": [1.54, -0.77, 1.87], "O30": [0.79, 1.58, 9.8], "O31": [6.65, 2.2, 6.33], "O32": [8.01, 4.81, 7.81], "O33": [10.56, 5.55, 7.14], "O34": [3.7, 5.92, 4.23], "O35": [1.93, 3.27, 3.97], "O36": [2.5, 5.78, 7.56], "O37": [8.74, 2.41, 9.47], "O38": [5.19, 3.3, 3.35], "O39": [0.21, 6.23, 1.0], "O40": [3.24, 0.99, 2.78], "O41": [0.17, 4.73, 9.59], "O42": [0.91, 6.65, 4.17], "O43": [9.47, 10.35, 9.03], "O44": [1.7, 10.01, 4.28], "O45": [2.45, 6.85, 10.43], "O46": [6.78, 5.02, 4.88], "O47": [5.78, 6.3, 1.88], "O48": [5.98, 2.78, 8.81], "O49": [10.55, 3.63, 1.44], "O50": [3.52, 1.16, 5.84], "O51": [9.92, 0.97, 4.46], "O52": [4.34, 8.73, 8.19], "O53": [4.11, 3.74, 6.53], "O54": [4.89, 8.53, 10.82], "O55": [5.25, 6.01, 7.52], "O56": [10.02, 9.07, 4.0], "O57": [6.51, 7.97, 5.59], "O58": [0.98, 3.03, 7.03], "O59": [4.65, 9.75, 4.46], "O60": [8.87, 6.41, 2.65], "O61": [7.66, 8.47, 0.38], "O62": [3.41, 2.37, 0.53], "O63": [7.3, 1.08, 3.52], "O64": [8.87, 6.82, 5.34], "O65": [8.54, 0.46, 0.73], "O66": [9.07, 2.29, 6.86], "O67": [7.85, 4.05, 2.41], "O68": [2.81, 10.54, 0.41], "O69": [7.53, 7.61, 8.38], "O70": [5.66, 10.69, 1.51], "O71": [9.84, 4.11, 4.41], "O72": [6.04, 10.35, 6.89], "O73": [6.3, 2.59, 0.79], "O74": [10.92, 0.94, 1.97], "O75": [0.5, 8.24, 6.59], "O76": [1.64, 9.1, 9.21], "O77": [10.29, 7.79, 9.43], "O78": [2.63, 3.78, 9.35], "O79": [3.59, 0.92, 8.82], "O80": [8.37, 5.52, 10.86], "O81": [0.57, 10.71, 7.01], "O82": [2.87, 4.91, 1.76], "O83": [3.44, 7.96, 5.93], "O84": [5.09, 5.59, 10.27], "O85": [6.61, 10.75, 9.64], "O86": [8.71, 9.92, 6.14], "O87": [10.83, 8.96, 1.07], "O88": [7.55, 9.1, 3.23], "O89": [2.63, 8.15, 2.28], "Zn90": [9.31, 9.74, 10.92], "Zn91": [3.38, 3.04, 2.48], "Zn92": [2.5, 2.79, 5.85], "Zn93": [7.36, 7.53, 2.01], "Zn94": [2.01, 5.19, 3.55], "Zn95": [7.1, 1.61, 10.35], "Zn96": [2.75, 7.88, 4.16], "Zn97": [6.07, 10.35, 3.41], "Zn98": [5.56, 3.35, 5.28], "Zn99": [5.35, 5.39, 3.52], "Zn100": [10.04, 3.86, 6.28], "Zn101": [10.63, 7.55, 2.73], "Zn102": [8.13, 1.13, 5.47], "Zn103": [3.49, 9.87, 9.66], "Zn104": [3.84, 5.79, 6.11], "Nb105": [4.01, 0.73, 1.12]}}, "gap_in_hse06_ev": 2.61, "gap_in_r2scan_ev": 1.39, "levels": [{"charges": "+2/+1", "above_valence_edge_in_hse06_ev": null, "below_conduction_edge_in_hse06_ev": null, "notes_on_hse06": ["Here there is no value, as a carrier is spread over the cell at charge +1."]}, {"charges": "+1/0", "above_valence_edge_in_hse06_ev": null, "below_conduction_edge_in_hse06_ev": null, "notes_on_hse06": ["Here there is no value, as a carrier is spread over the cell at charge +1 and 0."]}, {"charges": "0/−1", "above_valence_edge_in_hse06_ev": null, "below_conduction_edge_in_hse06_ev": null, "notes_on_hse06": ["Here there is no value, as a carrier is spread over the cell at charge 0 and −1."]}], "states_in_hse06": [{"charge": "+2", "unpaired_electrons": 0, "lowest_of_the_charges_tried_at_fermi_levels": "throughout the gap", "formation_energy_in_r2scan_ev": -4.77, "correction_included_in_hse06_ev": 0.82, "bonds_of_the_added_Nb": "O at 1.81, O at 1.82, O at 1.91, O at 1.95, O at 2.35 Å", "unpaired_electrons_tried_in_either_method": [0], "starts": {"HSE06": 1, "r²SCAN": 6}, "largest_force_ev_per_angstrom": 0.014, "relaxed_positions_of_atoms_that_moved_over_0.15_angstrom": {"Ga1": [2.49, 2.08, 9.78], "Ga3": [8.32, 4.9, 3.79], "Ga6": [6.56, 2.44, 2.61], "Ga8": [8.07, 8.57, 4.99], "Ga10": [3.38, 11.02, 4.72], "In20": [5.11, 1.14, 7.6], "In29": [1.31, -0.92, 2.04], "O40": [3.73, 1.14, 2.86], "O44": [1.75, 10.4, 4.27], "O50": [3.56, 1.14, 6.07], "O56": [10.32, 9.21, 3.74], "O60": [8.83, 6.26, 2.63], "O62": [2.96, 2.41, 0.6], "O67": [7.7, 3.87, 2.28], "O68": [2.91, 10.44, 0.78], "O73": [5.85, 2.4, 0.86], "O79": [3.81, 0.92, 9.29], "Zn91": [3.4, 3.25, 2.65], "Nb105": [4.04, 0.91, 1.08]}}, {"charge": "+1", "unpaired_electrons": 1, "carriers": "some spread over the cell", "bonds_of_the_added_Nb": "O at 1.82, O at 1.82, O at 1.91, O at 1.94, O at 2.31 Å", "atoms_with_most_spin": [{"atom": "In22", "spin": 0.04, "from_the_added_atom_angstrom": 4.4, "bonds": "O at 2.05, O at 2.08, O at 2.21, O at 2.23, O at 2.33 Å"}], "unpaired_electrons_tried_in_either_method": [1], "starts": {"HSE06": 2, "r²SCAN": 8}, "largest_force_ev_per_angstrom": 0.033, "relaxed_positions_of_atoms_that_moved_over_0.15_angstrom": {"Ga1": [2.49, 2.08, 9.79], "Ga3": [8.32, 4.89, 3.79], "Ga6": [6.56, 2.43, 2.61], "Ga10": [3.38, 11.02, 4.73], "In20": [5.11, 1.14, 7.6], "In29": [1.31, -0.92, 2.03], "O40": [3.72, 1.13, 2.88], "O44": [1.75, 10.38, 4.28], "O50": [3.56, 1.14, 6.07], "O56": [10.32, 9.2, 3.74], "O60": [8.84, 6.26, 2.63], "O62": [2.98, 2.4, 0.6], "O67": [7.71, 3.85, 2.28], "O68": [2.92, 10.44, 0.77], "O70": [5.65, 10.53, 1.48], "O73": [5.84, 2.36, 0.87], "O79": [3.8, 0.92, 9.27], "O87": [10.84, 9.01, 0.92], "Zn91": [3.4, 3.26, 2.65], "Nb105": [4.06, 0.91, 1.1]}}, {"charge": "0", "unpaired_electrons": 0, "carriers": "some spread over the cell", "bonds_of_the_added_Nb": "O at 1.82, O at 1.83, O at 1.92, O at 1.95, O at 2.22 Å", "other_minima": [{"uncorrected_energy_over_this_in_hse06_ev": 0.32, "unpaired_electrons": 2}], "unpaired_electrons_tried_in_either_method": [0, 2], "starts": {"HSE06": 4, "r²SCAN": 12}, "largest_force_ev_per_angstrom": 0.013, "relaxed_positions_of_atoms_that_moved_over_0.15_angstrom": {"Ga1": [2.49, 2.07, 9.82], "Ga3": [8.31, 4.85, 3.76], "Ga6": [6.55, 2.41, 2.6], "Ga10": [3.37, 11.01, 4.74], "In20": [5.1, 1.15, 7.59], "In29": [1.32, -0.91, 2.02], "O40": [3.73, 1.11, 2.89], "O44": [1.74, 10.38, 4.28], "O50": [3.54, 1.14, 6.07], "O56": [10.31, 9.2, 3.74], "O60": [8.83, 6.24, 2.63], "O62": [2.97, 2.38, 0.63], "O64": [8.89, 6.96, 5.4], "O67": [7.71, 3.81, 2.26], "O68": [2.92, 10.44, 0.75], "O70": [5.62, 10.46, 1.51], "O73": [5.8, 2.27, 0.87], "O79": [3.8, 0.93, 9.26], "O87": [10.84, 9.04, 0.91], "Zn91": [3.39, 3.25, 2.61], "Zn97": [6.09, 10.19, 3.42], "Nb105": [4.07, 0.89, 1.12]}}, {"charge": "−1", "unpaired_electrons": 1, "carriers": "some spread over the cell", "bonds_of_the_added_Nb": "O at 1.87, O at 1.95, O at 2.00, O at 2.08, O at 2.22, O at 2.62 Å", "atoms_with_most_spin": [{"atom": "Nb105", "spin": 0.76}], "other_minima": [{"uncorrected_energy_over_this_in_hse06_ev": 0.69, "unpaired_electrons": 3}], "unpaired_electrons_tried_in_either_method": [1, 3], "starts": {"HSE06": 4, "r²SCAN": 12}, "largest_force_ev_per_angstrom": 0.006, "relaxed_positions_of_atoms_that_moved_over_0.15_angstrom": {"Ga1": [2.46, 2.08, 9.83], "Ga2": [9.56, 5.2, 1.18], "Ga3": [8.3, 4.87, 3.76], "Ga6": [6.52, 2.4, 2.59], "Ga10": [3.39, 11.06, 4.58], "O40": [3.7, 1.13, 2.77], "O44": [1.74, 10.32, 4.22], "O60": [8.86, 6.24, 2.63], "O62": [2.75, 2.49, 0.64], "O64": [8.91, 6.95, 5.42], "O67": [7.69, 3.81, 2.27], "O68": [2.89, 10.49, 0.61], "O70": [5.67, 10.48, 1.53], "O73": [5.85, 2.35, 0.81], "O79": [3.81, 0.98, 9.23], "Zn97": [6.06, 10.18, 3.39], "Nb105": [4.13, 0.94, 0.87]}}]}